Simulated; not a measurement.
{"formula": "Zn2TeSe", "space_group": "R3m", "property": "Seebeck coefficient against doping and temperature", "of": {"carriers": "electrons"}, "method": {"name": "Boltzmann equation at a constant relaxation time, on HSE06's bands with spin–orbit coupling, as our own script fitted them to its levels and r²SCAN's", "program": "The DFT code and BoltzTraP2 26.3.1", "known_error": "In our tests on 16 doped crystals with gaps under 1 eV in r²SCAN, it missed 66 measured coefficients by 20 μV/K in the median, and nine in ten by under 70."}, "notes": ["BoltzTraP2 interpolated the bands from 144 k-points that symmetry leaves distinct, and misses further points near the edges by about 1 meV.", "Each mass is that of one parabolic band with as many electrons and the same conductivity or Seebeck coefficient.", "The values without an axis are for grains of all orientations side by side.", "While one sign of carrier conducts, the coefficient depends on how the relaxation time changes with energy, and not on its length. The second set of values has scattering in proportion to the density of states, which in doped crystals missed measurements by more, nearly always falling short, and sometimes had the wrong sign.", "The highest power factor is sought among the dopings of 10¹⁷ to 10²¹ per cm³ that give the coefficient the carriers' own sign, and leave the Fermi level within 0.5 eV of the gap.", "Doping only moves the Fermi level in the static crystal's bands, which is crude at 10²¹ per cm³. Phonon drag and polarons are left out, and whether the crystal can be so doped or so heated isn't calculated.", "The remaining notes are on the crystal's structure and ground state.", "Without spin–orbit coupling, a narrow gap in r²SCAN+rVV10 of a compound of Sb, Te, Hg or Tl can be too wide as well as too narrow.", "With spin–orbit coupling a gap in r²SCAN+rVV10 is usually too narrow, so it needn't be nearer the real one than the gap without."], "caution": "Some of these results are doubtful; see the notes after them.", "values": {"net_doping_per_cm3": [1e+18, 1e+19, 1e+20, 1e+21], "seebeck_coefficient_microvolt_per_K": {"300 K": [-246, -89, -25, null], "600 K": [-336, -156, -49, null], "900 K": [-393, -206, -74, null]}, "seebeck_coefficient_with_scattering_by_density_of_states_microvolt_per_K": {"300 K": [-196, -54, -6, null], "600 K": [-280, -106, -14, null], "900 K": [-332, -147, -25, null]}, "seebeck_coefficient_by_axis_microvolt_per_K": {"a": {"300 K": [-247, -90, -26, null], "600 K": [-338, -158, -52, null], "900 K": [-396, -208, -77, null]}, "c": {"300 K": [-244, -87, -22, null], "600 K": [-333, -153, -43, null], "900 K": [-388, -200, -65, null]}}, "conductivity_over_relaxation_time_1e18_per_ohm_m_s": {"300 K": [0.19, 1.7, 12, null], "600 K": [0.17, 1.6, 12, null], "900 K": [0.16, 1.5, 12, null]}, "conductivity_over_relaxation_time_by_axis_1e18_per_ohm_m_s": {"a": {"300 K": [0.19, 1.8, 13, null], "600 K": [0.18, 1.7, 13, null], "900 K": [0.17, 1.6, 13, null]}, "c": {"300 K": [0.18, 1.7, 11, null], "600 K": [0.17, 1.6, 10, null], "900 K": [0.15, 1.4, 10, null]}}, "undoped_seebeck_coefficient_microvolt_per_K": {"600 K": -449, "900 K": -332}, "undoped_seebeck_coefficient_with_scattering_by_density_of_states_microvolt_per_K": {"600 K": -954, "900 K": -672}, "undoped_seebeck_coefficient_by_axis_microvolt_per_K": {"a": {"600 K": -267, "900 K": -209}, "c": {"600 K": -1022, "900 K": -717}}, "undoped_conductivity_over_relaxation_time_1e18_per_ohm_m_s": {"600 K": 1.2e-05, "900 K": 0.0014}, "undoped_conductivity_over_relaxation_time_by_axis_1e18_per_ohm_m_s": {"a": {"600 K": 1.4e-05, "900 K": 0.0015}, "c": {"600 K": 8.9e-06, "900 K": 0.00098}}, "undoped_carriers_of_each_sign_per_cm3": {"600 K": 50000000000000.0, "900 K": 6100000000000000.0}, "fermi_level_above_the_conduction_band_bottom_eV": {"300 K": [0.0, 0.11, 0.43, null], "600 K": [-0.07, 0.09, 0.43, null], "900 K": [-0.16, 0.05, 0.41, null]}, "conductivity_mass_in_electron_masses": {"300 K": [0.15, 0.16, 0.23, null], "600 K": [0.16, 0.17, 0.23, null], "900 K": [0.18, 0.18, 0.24, null]}, "seebeck_mass_in_electron_masses": {"300 K": [0.14, 0.15, 0.18, null], "600 K": [0.15, 0.15, 0.18, null], "900 K": [0.15, 0.16, 0.18, null]}, "highest_power_factor_over_relaxation_time_1e10_W_per_m_K2_s": {"300 K": 1.5, "600 K": 4.1, "900 K": 7.4}, "doping_at_that_power_factor_per_cm3": {"300 K": 5e+18, "600 K": 1e+19, "900 K": 3e+19}, "seebeck_coefficient_at_that_power_factor_microvolt_per_K": {"300 K": -133, "600 K": -134, "900 K": -133}, "gap_of_these_bands_eV": 1.26}, "structure": {"cell": {"a": 4.151, "c": 20.311}, "sites": [["Zn", "3a", 0, 0, 0], ["Zn", "3a", 0, 0, 0.4894], ["Te", "3a", 0, 0, 0.6189], ["Se", "3a", 0, 0, 0.1201]], "relaxed_in": "r²SCAN+rVV10", "starting_structure": "a calculated one from the Materials Project"}, "ground_state": {"method": "r²SCAN+rVV10", "program": "dft", "energy_above_hull_meV_per_atom": 31, "magnetic_order": "none"}, "notes_on_the_results": {"notes": ["The bands are r²SCAN's, corrected by a fit to HSE06's own levels at 58 k-points. Near the edges the fit misses a point that is left out of it by about 1 meV, on average.", "The bands have a gap of 1.26 eV, against a gap of 0.81 eV in r²SCAN with spin–orbit coupling.", "Within 0.3 eV of their bottom, the conduction bands have minima at Γ (one valley).", "The undoped values hang on the gap, and the coefficient above all on the assumption that electrons and holes have the same relaxation time. At 600 and 900 K they hold only for a perfect crystal, since a real one's defects can outnumber so few carriers. At 600 K the coefficient can be tens of μV/K off, since the sums count no state over 18 kT from the Fermi level. At 300 K the gap is too wide for the sums to give them.", "A null Seebeck coefficient at one doping is where the Fermi level would lie over 0.5 eV beyond the gap, which wasn't calculated.", "The remaining notes are on the crystal's structure and ground state.", "Another structure of this formula, one from Alexandria in space group I-42d, lies 17 meV per atom below the crystal."]}, "run_times": {"this_property": ["r²SCAN single point, 2 runs (4 atoms): 4 s (108 k-points) and 7 s (392 k-points) on 4 vCPUs.", "r²SCAN single point with band energies, 2 runs (4 atoms, 108 k-points): 5 s (bands at 68 k-points) and 9 s (bands at 3 k-points) on 4 vCPUs.", "r²SCAN+SOC single point with band energies, 7 runs (4 atoms, 108 k-points): from 8 s (bands at 4 k-points) to 20 s (bands at 48 k-points) on 4 vCPUs, summing to 94 s.", "Gaussian-process model of a hybrid's correction to the bands, 3 runs: 1 s each on 4 vCPUs (Intel Xeon), summing to 3 s.", "HSE06+SOC single point with band energies, 2 runs (4 atoms, 64 k-points, light settings): 53 s (bands at 28 k-points) and 54 s (bands at 20 k-points) on 16 vCPUs (AMD EPYC).", "BoltzTraP2, band interpolation and Boltzmann transport (4 atoms, 8 bands, 144 irreducible k-points): 13 s on 4 vCPUs (Intel Xeon).", "BoltzTraP2, band interpolation and search for valleys (4 atoms, 8 bands, 144 irreducible k-points): 14 s on 4 vCPUs (Intel Xeon).", "Together these used 38 vCPU-minutes."]}}